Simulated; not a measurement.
{"material": "amorphous SiO₂/largely crystalline HfO₂ with an oxide layer of 75% Gd and 25% B", "family": "dipole layers between amorphous silica and largely crystalline hafnia", "design": {"dopant": "B", "codopant": "Gd", "share": 75}, "added_cations_1e14_per_cm2": {"B": 1.81, "Gd": 5.44}, "method": "Learned potentials made this structure. NEP89 quenched the two films, and PET-MAD relaxed them, and then, with every mass set to 25 u, melted the middle of the stack at 5000 K, held it at 3200 K for 4.5 ps, cooled it to 1400 K in 9 ps and then to 100 K, and relaxed it. r²SCAN in VASP at 420 eV (PAW, Γ point, dipole correction) then relaxed it for up to 12 steps, towards 0.12 eV/Å. Atoms tagged 0 stayed where the potentials put them, and those tagged 2 moved as one body. A threshold shift is the vacuum step of a blank, which is the same stack with a layer of HfO₂, less this stack's. The learned potential is poor for open 4f shells, so it melted Y in place of Gd, and only the DFT relaxation tells the two apart. There Gd is trivalent, with its 4f electrons held in the core, so their levels are left out of the gap. Our DFT code has no PAW file of Eu, Gd or Yb with 4f in the core, so VASP calculated these cells. The undoped ones are our DFT code's.", "check_against_measurements": "This method missed its check: for six elements, differences between mean shifts were 0.32 V off, where 0.25 was allowed and predicting no change gives 0.44. That supports a large change's direction, and not its size. The other quantities are unchecked. No measured shift was compared for B. Measured with Gd alone, in other stacks: about −0.35 V from a cap of unknown dose, though +0.11 V without the gate's silicon overlayer (Caraveo-Frescas et al., Applied Physics Letters, 2012).", "limits": "There is no silicon channel, gate metal or fixed charge, and the layer was put at the interface by hand. The potentials have no explicit long-range electrostatics. PET-MAD's energies favour large dipoles more than r²SCAN's do, so it probably exaggerates differences between layers. The slab's free faces can set its gap. The melt's height is fixed by an assumed volume for each oxide, which the added thickness mostly repeats.", "note": "This is one small glass. Its step scatters from glass to glass by 0.6 to 1.2 V, depending on the layer, so only the mean of many is a prediction. A state's shares are of its weight inside VASP's PAW spheres, and another division would give other shares.", "zero_of_the_shifts": "The blank only adds HfO₂ to HfO₂, which should shift nothing, yet its vacuum step lies 0.26 ± 0.05 V from that of the stack with no layer, for an unknown cause. So the zero of these shifts is unsure by about that much, and those from the blank were mostly more negative than the measured ones.", "threshold_shift_of_all_cells_V": {"mean": -0.361, "standard_error": 0.087, "cells": 128, "mean_from_the_stack_with_no_layer": -0.096}, "r2SCAN": {"vacuum_step_hafnia_less_silica_eV": -0.66, "slab_gap_eV": 4.313, "highest_filled_state_shares": {"O": 0.91, "Si": 0.0, "Hf": 0.09, "Gd": 0.0, "B": 0.0}, "lowest_empty_state_shares": {"O": 0.16, "Si": 0.0, "Hf": 0.81, "Gd": 0.03, "B": 0.0}, "threshold_shift_V": -0.925, "largest_force_left_eV_per_angstrom": 0.294, "dopants": {"B": {"effective_coordination_number": 2.98, "oxygen_bond_angstrom": 1.379, "share_of_its_oxygens_on_Si": 0.17, "share_of_its_oxygens_on_Hf": 0.67}, "Gd": {"effective_coordination_number": 5.58, "oxygen_bond_angstrom": 2.298, "share_of_its_oxygens_on_Si": 0.33, "share_of_its_oxygens_on_Hf": 0.58}}, "Si_O_Si_bridges": 46, "oxygens_on_one_Si": 5, "O_O_bonds": 0}, "structure_from_the_learned_potentials": {"cell_angstrom": [10.5, 10.5, 29.0], "elements": "O O Si O O O O Si O O O Si O O O Si O Si Si O O O O O O O Si O Si Si O O O Si O O Si O Si O Si O O O O Si O O Si O Si O O O O Si O O Si O O Si Si O O Si Si O Si Si O O O Hf O Hf O Hf Hf Hf Hf Hf O O O O O Hf O O O O O O O Hf O Hf O Hf O Hf O O Hf O Hf O Hf O O O Hf O O O O Hf O O O O O Hf O Hf Hf O O O Hf O Hf O O O O Hf O Hf O O O O Gd O Gd O Gd O O O O O Gd O O O B Gd B O Gd O", "tags": "01110110011110011111010011011001010100000110011000001100011110110000110111122212122222121112121122212221112212111122212212121121121111112222212111111111111111111111", "positions_angstrom": [[8.967, 6.445, 8.232], [10.353, 9.887, 13.069], [1.225, 3.256, 11.877], [5.08, 6.769, 9.78], [9.405, 0.626, 8.118], [8.031, 5.292, 12.395], [9.145, 4.924, 10.272], [9.169, 3.607, 6.363], [5.308, 5.463, 5.404], [4.789, 3.496, 13.724], [7.69, 1.028, 13.103], [7.728, 6.918, 11.997], [3.722, 7.879, 11.737], [7.286, 8.563, 7.995], [1.901, 3.538, 7.645], [0.78, 0.15, 12.04], [8.47, 0.15, 10.624], [2.021, 4.333, 9.031], [9.652, 10.354, 9.54], [2.902, 9.476, 9.778], [4.008, 9.13, 7.484], [3.598, 4.725, 9.184], [6.119, 5.39, 7.836], [0.86, 5.498, 8.905], [4.666, 10.417, 11.455], [8.681, 2.696, 11.388], [3.455, 10.267, 8.48], [8.728, 3.357, 14.148], [3.398, 9.405, 11.321], [6.698, 5.622, 6.285], [3.082, 10.198, 5.322], [0.479, 0.133, 10.421], [2.336, 0.606, 7.656], [7.826, 1.342, 11.5], [7.866, 4.524, 5.938], [0.903, 1.755, 12.345], [9.377, 0.523, 6.491], [7.292, 7.122, 5.929], [1.704, 3.716, 6.042], [3.676, 7.601, 5.189], [1.979, 0.696, 6.061], [2.262, 9.986, 12.305], [6.135, 7.086, 12.226], [3.804, 6.419, 7.369], [4.608, 0.813, 9.002], [4.11, 3.746, 12.321], [6.462, 1.668, 10.733], [8.884, 2.026, 6.038], [8.414, 7.812, 8.906], [9.402, 3.874, 7.948], [4.685, 5.792, 8.56], [0.396, 0.261, 5.913], [1.58, 3.411, 10.3], [2.493, 3.73, 12.779], [2.661, 4.949, 5.479], [9.754, 5.168, 8.853], [0.123, 4.007, 5.68], [0.045, 4.277, 12.309], [8.169, 1.902, 14.431], [4.348, 5.234, 11.742], [7.98, 7.422, 10.468], [7.172, 8.71, 6.361], [9.048, 4.215, 11.696], [4.166, 2.569, 11.17], [8.358, 9.813, 5.992], [4.127, 9.036, 5.868], [3.829, 6.07, 5.786], [2.122, 2.226, 5.485], [4.808, 6.729, 11.386], [4.935, 1.26, 10.565], [5.762, 9.239, 5.695], [9.668, 8.8, 9.107], [7.436, 6.601, 18.997], [1.682, 6.43, 16.266], [0.709, 8.429, 16.069], [3.89, 9.511, 22.277], [0.389, 5.63, 23.756], [2.138, 1.674, 23.38], [4.152, 8.45, 18.342], [7.386, 4.267, 22.287], [5.212, 5.514, 16.385], [2.139, 6.926, 23.385], [9.129, 5.677, 21.805], [7.391, 8.074, 23.811], [9.126, 0.426, 21.793], [0.388, 8.072, 23.807], [0.416, 4.502, 20.151], [0.388, 4.264, 22.282], [7.688, 1.68, 19.235], [3.85, 9.297, 16.503], [9.782, 2.343, 16.978], [5.641, 8.396, 21.996], [5.826, 4.798, 18.394], [2.137, 5.676, 21.801], [9.242, 4.5, 18.14], [0.501, 8.736, 18.242], [7.386, 2.822, 23.809], [7.388, 9.513, 22.277], [9.135, 3.15, 21.993], [9.243, 5.719, 19.715], [9.137, 8.396, 21.993], [0.387, 9.512, 22.278], [7.383, 0.38, 23.751], [8.65, 7.297, 16.194], [7.418, 8.265, 17.369], [0.166, 7.073, 19.413], [9.134, 1.676, 23.379], [5.636, 3.15, 21.995], [2.167, 0.782, 19.658], [5.64, 5.678, 21.803], [4.162, 3.833, 16.702], [5.57, 7.29, 17.235], [0.475, 3.38, 18.39], [0.216, 1.761, 19.618], [3.89, 0.377, 23.75], [2.14, 3.147, 21.99], [0.388, 2.82, 23.802], [9.098, 0.376, 19.716], [5.635, 0.427, 21.791], [3.889, 8.071, 23.807], [9.081, 9.452, 18.137], [2.138, 8.397, 21.993], [2.305, 2.402, 18.275], [5.64, 6.926, 23.389], [3.511, 4.436, 20.089], [4.113, 3.226, 18.646], [5.636, 1.672, 23.38], [1.726, 5.043, 17.86], [3.797, 9.761, 19.916], [0.38, 0.379, 23.749], [5.838, 0.613, 19.638], [0.476, 9.746, 20.103], [2.277, 6.035, 19.668], [8.524, 7.523, 13.263], [4.047, 1.712, 19.998], [1.725, 10.307, 17.914], [7.385, 5.63, 23.767], [9.137, 6.927, 23.389], [3.885, 2.819, 23.809], [3.888, 4.263, 22.284], [2.135, 0.424, 21.797], [7.411, 9.824, 20.253], [3.888, 5.629, 23.759], [5.554, 1.866, 17.943], [8.79, 5.503, 14.754], [1.126, 1.793, 15.564], [5.507, 0.351, 16.173], [2.222, 7.56, 18.03], [2.173, 10.244, 15.665], [6.98, 4.876, 15.892], [7.213, 9.46, 15.782], [9.43, 0.972, 15.078], [7.409, 4.572, 20.129], [0.392, 5.417, 15.286], [9.146, 9.06, 14.699], [3.432, 6.077, 15.481], [5.887, 9.693, 18.189], [3.745, 1.124, 15.149], [10.312, 1.738, 15.868], [7.515, 3.109, 17.43], [6.749, 5.398, 19.237], [3.965, 6.983, 19.676], [3.016, 3.083, 15.005], [7.066, 1.885, 15.612]]}, "structure_after_r2SCAN": {"cell_angstrom": [10.5, 10.5, 29.0], "elements": "O O Si O O O O Si O O O Si O O O Si O Si Si O O O O O O O Si O Si Si O O O Si O O Si O Si O Si O O O O Si O O Si O Si O O O O Si O O Si O O Si Si O O Si Si O Si Si O O O Hf O Hf O Hf Hf Hf Hf Hf O O O O O Hf O O O O O O O Hf O Hf O Hf O Hf O O Hf O Hf O Hf O O O Hf O O O O Hf O O O O O Hf O Hf Hf O O O Hf O Hf O O O O Hf O Hf O O O O Gd O Gd O Gd O O O O O Gd O O O B Gd B O Gd O", "tags": "01110110011110011111010011011001010100000110011000001100011110110000110111122212122222121112121122212221112212111122212212121121121111112222212111111111111111111111", "positions_angstrom": [[8.967, 6.445, 8.232], [10.485, 10.043, 13.152], [1.222, 3.327, 11.788], [5.061, 6.836, 9.734], [9.405, 0.626, 8.118], [7.936, 5.333, 12.266], [9.199, 4.886, 10.307], [9.169, 3.607, 6.363], [5.308, 5.463, 5.404], [4.652, 3.761, 13.822], [7.499, 1.042, 12.846], [7.707, 6.934, 11.913], [3.725, 7.914, 11.738], [7.286, 8.563, 7.995], [1.901, 3.538, 7.645], [0.834, 0.234, 12.008], [8.409, 0.034, 10.536], [2.022, 4.348, 9.01], [9.654, 10.321, 9.507], [2.905, 9.5, 9.789], [4.008, 9.13, 7.484], [3.602, 4.728, 9.185], [6.119, 5.39, 7.836], [0.86, 5.498, 8.905], [4.716, 10.459, 11.438], [8.799, 2.593, 11.133], [3.455, 10.267, 8.48], [8.471, 3.439, 13.544], [3.445, 9.443, 11.315], [6.698, 5.622, 6.285], [3.082, 10.198, 5.322], [0.444, 0.165, 10.426], [2.336, 0.606, 7.656], [7.808, 1.34, 11.264], [7.866, 4.524, 5.938], [1.053, 1.816, 12.313], [9.377, 0.523, 6.491], [7.292, 7.122, 5.929], [1.704, 3.716, 6.042], [3.676, 7.601, 5.189], [1.979, 0.696, 6.061], [2.299, 10.031, 12.285], [6.135, 7.209, 12.188], [3.804, 6.419, 7.369], [4.608, 0.813, 9.002], [4.128, 3.851, 12.333], [6.484, 1.743, 10.474], [8.884, 2.026, 6.038], [8.414, 7.812, 8.906], [9.402, 3.874, 7.948], [4.685, 5.792, 8.56], [0.396, 0.261, 5.913], [1.571, 3.373, 10.221], [2.481, 3.934, 12.609], [2.661, 4.949, 5.479], [9.754, 5.168, 8.853], [0.123, 4.007, 5.68], [0.017, 4.253, 12.3], [7.92, 2.024, 14.098], [4.472, 5.275, 11.666], [7.941, 7.464, 10.416], [7.172, 8.71, 6.361], [8.97, 4.108, 11.77], [4.242, 2.598, 11.26], [8.358, 9.813, 5.992], [4.127, 9.036, 5.868], [3.829, 6.07, 5.786], [2.122, 2.226, 5.485], [4.828, 6.794, 11.343], [4.951, 1.313, 10.536], [5.762, 9.239, 5.695], [9.708, 8.77, 9.076], [7.126, 6.82, 18.667], [1.464, 6.582, 15.97], [0.408, 8.488, 15.747], [3.594, 9.688, 21.862], [0.092, 5.807, 23.342], [1.841, 1.852, 22.965], [3.844, 8.624, 17.905], [7.089, 4.444, 21.872], [4.978, 5.631, 15.985], [1.842, 7.104, 22.97], [8.832, 5.854, 21.39], [7.094, 8.252, 23.396], [8.83, 0.604, 21.378], [0.092, 8.25, 23.392], [0.099, 4.68, 19.758], [0.091, 4.441, 21.867], [7.355, 1.858, 18.978], [3.553, 9.425, 16.051], [9.409, 2.54, 16.699], [5.344, 8.574, 21.581], [5.529, 5.01, 18.035], [1.841, 5.853, 21.386], [9.006, 4.769, 17.716], [0.22, 8.921, 17.87], [7.089, 2.999, 23.394], [7.091, 9.69, 21.862], [8.838, 3.328, 21.578], [8.965, 5.935, 19.318], [8.841, 8.574, 21.578], [0.09, 9.689, 21.863], [7.086, 0.557, 23.336], [8.371, 7.445, 15.999], [7.083, 8.455, 17.089], [-0.112, 7.268, 19.045], [8.837, 1.853, 22.964], [5.34, 3.327, 21.58], [1.875, 0.951, 19.247], [5.343, 5.856, 21.388], [3.915, 4.021, 16.425], [5.288, 7.441, 16.817], [0.197, 3.581, 18.028], [-0.076, 1.941, 19.205], [3.593, 0.554, 23.335], [1.843, 3.324, 21.575], [0.092, 2.997, 23.387], [8.805, 0.561, 19.321], [5.339, 0.604, 21.376], [3.592, 8.249, 23.392], [8.824, 9.691, 17.702], [1.842, 8.574, 21.578], [2.027, 2.608, 17.931], [5.343, 7.103, 22.974], [3.237, 4.631, 19.737], [3.837, 3.403, 18.334], [5.339, 1.85, 22.965], [1.52, 5.214, 17.552], [3.499, 9.922, 19.501], [0.083, 0.556, 23.334], [5.527, 0.764, 19.265], [0.17, 9.934, 19.709], [2.028, 6.237, 19.312], [8.554, 7.558, 13.131], [3.749, 1.87, 19.637], [1.468, 10.448, 17.52], [7.088, 5.807, 23.352], [8.84, 7.104, 22.974], [3.588, 2.996, 23.394], [3.592, 4.441, 21.869], [1.839, 0.602, 21.382], [7.129, 9.954, 19.821], [3.591, 5.806, 23.344], [5.258, 2.026, 17.6], [8.653, 5.637, 14.633], [0.816, 1.938, 15.416], [5.19, 0.554, 15.783], [1.932, 7.734, 17.682], [1.87, 10.369, 15.116], [6.785, 5.004, 15.609], [6.923, 9.606, 15.471], [9.159, 1.156, 14.806], [7.144, 4.741, 19.711], [0.256, 5.332, 15.144], [8.931, 9.195, 14.549], [3.165, 6.202, 15.144], [5.561, 9.855, 17.802], [3.401, 1.362, 14.787], [9.998, 1.898, 15.648], [7.216, 3.282, 17.183], [6.449, 5.608, 18.88], [3.722, 7.151, 19.236], [2.574, 3.338, 14.87], [6.823, 2.119, 15.258]]}, "run_times": ["melt and quench of 2 cells with the learned potential PET-MAD, 64 runs (164 atoms): 2,567 to 9,556 s each on 4 vCPUs (AMD EPYC, Intel Xeon).", "r²SCAN relaxation in VASP, 128 runs (164 atoms): 756 to 5,720 s each on 16 vCPUs (AMD EPYC, Intel Xeon).", "HSE06 single point in VASP, 4 runs (164 atoms): 1,456 to 2,248 s each on 16 vCPUs (AMD EPYC, Intel Xeon)."]}